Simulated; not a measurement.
{"formula": "Fr2(NO2)(NO3)", "space_group": "Ima2", "property": "refractive index and optical absorption", "method": {"name": "r²SCAN by independent particles, moved to HSE06's gap, without excitons, local fields, phonons or spin–orbit coupling", "program": "dft", "known_error": "In our tests on 54 crystals with direct gaps over 1.2 eV, it missed the refractive index measured below the gap by 3% on average, while Abbe numbers were about a quarter too high, and absorption near the edge was often only half the measured."}, "notes": ["Local fields, which are strong in a molecule or a molecular ion, would lower the index most along its bonds, and can halve the birefringence.", "The nitrite ion also absorbs light near 3.5 eV, by an excitation within the ion, which a band gap leaves out (in water at 354 nm: Holliman et al., 2017, Sci. Rep. 7, 11105).", "Coordinates of k are in the reciprocal axes of the conventional cell.", "The remaining notes are on the crystal's structure and ground state.", "Nearly all the compounds of Fr from which the hull is built are copies of like elements' compounds, so a missing competing phase is likelier than usual.", "The gap in r²SCAN is typically 20 to 30% too narrow, by our tests."], "values": {"refractive_index_at_long_wavelengths": 1.62, "electronic_permittivity": 2.62, "refractive_index_at_589_nm": 1.64, "refractive_index_at_589_nm_by_polarisation": {"along a": 1.63, "along b": 1.7, "along c": 1.58}, "birefringence_at_long_wavelengths": 0.115, "birefringence_at_589_nm": 0.125, "abbe_number": 44, "onset_of_direct_absorption_at_1_per_μm_eV": 4.31, "onset_above_band_gap_eV": 0.07, "onset_of_direct_absorption_at_10_per_μm_eV": 6.33, "direct_absorption_at_589_nm_per_μm": 0, "efficiency_of_an_ideal_solar_cell_0.5_μm_thick_by_direct_absorption_percent": 0.0}, "structure": {"cell": {"a": 17.778, "b": 6.737, "c": 6.118}, "sites": [["Fr", "8c", 0.1158, 0.0056, 0], ["N", "4a", 0, 0, 0.5061], ["N", "4b", 0.25, 0.0285, 0.5455], ["O", "4b", 0.25, 0.1759, 0.6721], ["O", "8c", 0.0009, 0.6569, 0.8947], ["O", "8c", 0.1887, 0.5448, 0.9843]], "relaxed_in": "r²SCAN", "starting_structure": "a guess, made by putting other elements into another crystal's structure, with its cell estimated from like compounds, by learned potentials and a fit to DFT's volumes"}, "ground_state": {"method": "r²SCAN", "program": "dft", "energy_above_hull_meV_per_atom": 9, "magnetic_order": "none"}, "notes_on_the_results": {"notes": ["Every transition is moved up by 1.38 eV, which makes the least direct gap 4.29 eV, as in HSE06. The band gap in HSE06 is 4.24 eV, and without phonons nothing is absorbed between the two.", "The transition across r²SCAN's least direct gap, at the zone-boundary point k = (0, 0.5, 0.5), is forbidden or nearly so: its Kane energy 2|p|²/m is under 0.01 eV. The first transition at that point whose mean Kane energy is 1 eV or more lies 2.33 eV higher.", "Some polarisation reaches 1 per μm at 4.30 eV, and each has done so by 5.32 eV. But they don't all reach it at once until 6.30 eV. By axis, it is first reached at 4.31 eV along a, 5.32 eV along b and 4.30 eV along c.", "Up to 11 eV, the mean ε₂, smoothed by 0.1 eV, has peaks of 3.6 at 6.7 eV, 5.9 at 7.0 eV and 2.0 at 10.3 eV.", "The onsets share the error of HSE06's gap. In our tests on crystals other than halides to which it gave 4 to 6 eV, HSE06 missed 14 measured band gaps by 0.4 eV on average, nearly always too narrow, and 28 edges of absorption by as much, either way."]}, "run_times": {"this_property": ["HSE06 single point with band energies (18 atoms, 32 k-points, bands at 5 k-points): 47 s on 32 vCPUs (Intel Xeon).", "r²SCAN single point with independent-particle optics, 2 runs (18 atoms, 72 k-points): 77 s (1 k-point for the optics, 33 empty bands) and 17 min (71 empty bands, k·p interpolation between the k-points) on 4 vCPUs (Intel Xeon).", "Together these used 1.7 vCPU-hours."]}}